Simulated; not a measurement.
{"property": "adsorption energy", "adsorbate": "HfCl4", "adsorbate_name": "hafnium tetrachloride", "adsorbate_formula": "Cl4Hf", "surface": "bare monoclinic HfO₂(-111)", "series": ["Adsorption of compounds of Hf on bare monoclinic HfO₂(-111), changing the ligands", "Adsorption of the compounds MCl4 on bare monoclinic HfO₂(-111), changing the central atom M", "Adsorption of HfCl4 on bare oxides, changing the oxide", "Adsorption of HfCl4 on bare HfO₂, changing its form and face", "Adsorption of HfCl4 on monoclinic HfO₂(-111), changing how the surface is ended"], "definition": "The energy of the slab with one adsorbate, less those of the relaxed clean slab and the free adsorbate, so that a negative one means binding. It has no zero-point, thermal or spin–orbit term.", "method": "Plane-wave PAW DFT, with a dipole correction and Gaussian smearing of 0.01 eV, extrapolated to none. r²SCAN+rVV10 relaxed the slabs at a cutoff of 570 eV with the Γ point. rev-vdW-DF2, RPBE-D3, HSE06-D3 and ωB97M-V are self-consistent single points on those structures, at 510 eV (570 for ωB97M-V). D3 is the dftd3 library's, with zero damping for RPBE and Becke–Johnson damping for HSE06. The free adsorbate is in a box, at Γ. The DFT code's cutoffs are the middle of a smooth edge, and its single points have its search for lower electronic states. The slab's runs have no spin, and that with the adsorbate was tested for a magnetic state.", "slab": "The slab was cut from the bulk crystal, with 3 trilayers, of which the lowest is held. Its back is bare and relaxed. Its cell has 72 O and 36 Hf, and one adsorbate on one side, which is 0.76 per nm².", "search": "The learned potential PET-MAD with D3 and another learned potential proposed poses from 208 starts and 72 further moves. DFT took a few steps in 10 trials, and went on to relax 4. The search was for the whole molecule, and didn't look for its reactions, whose products may lie much lower. Starts were put in contact, so a barrier may lie between the gas and a structure here.", "known_errors": "Against 25 measured energies of small molecules on bare MgO, TiO₂ and ZnO, r²SCAN+rVV10 passed our check. It missed them by 0.12 eV on average (20% of their mean), always binding too strongly, and changes between like cases by 0.08 eV (23%). The other methods' errors in the energies were 9% in rev-vdW-DF2, 17% in RPBE-D3, 24% in HSE06-D3 and 19% in ωB97M-V. None of those adsorbates had Cl or Hf, so this case counts as unchecked. In 76 adsorptions of molecules on silicon and, less often, its oxide and nitride, mostly weak ones, the mean differences from our values corrected to CCSD(T) were 8% (0.05 eV) for r²SCAN+rVV10, 10% for rev-vdW-DF2, 12% for ωB97M-V, 15% for RPBE-D3 and 17% for HSE06-D3. In 70 random cases, two searches that were at least as thorough as this one differed by over 0.05 eV in five (by up to 1.2 eV, or about 50%), and in a sixth only one of them found a minimum with the molecule whole. So a lower structure is missed in a few per cent or more. In 25 cases, 1.3 to 2 times the area moved the energy by 0.02 eV on average (1%), and 0.19 at most. In 27 cases on nine crystalline faces, a slab half as thick again moved it by 0.01 eV on average (1%) and 0.08 at most, but on rutile TiO₂(110) the thickness moved it by up to 0.3 eV (12%).", "doubts": ["Some of these results are doubtful; see the notes after them."], "adsorption_energy_eV": {"r²SCAN+rVV10": -3.48, "rev-vdW-DF2": -2.89, "RPBE-D3": -2.49, "HSE06-D3": -3.72, "ωB97M-V": -3.75}, "agreement": "The 5 functionals agree on the sign. They span 1.26 eV, or 36% of r²SCAN+rVV10's value.", "in_r²SCAN+rVV10": {"geometry": {"about": "A bond here is a distance within 0.4 Å of the sum of two covalent radii, or 0.3 Å with H.", "binding": "Its Hf is bonded to 2 O of the surface; 2 of its Cl are each bonded to 1 Hf of the surface; 1 of its Cl is bonded to 2 Hf of the surface.", "bonds_to_the_surface": {"adsorbate Hf (which had bonds to 4 Cl) to surface O (which had bonds to 2 Hf)": {"ang": [1.99], "bond_index_ICOBI": [0.88]}, "adsorbate Hf (which had bonds to 4 Cl) to surface O (which had bonds to 3 Hf)": {"ang": [2.1], "bond_index_ICOBI": [0.57]}, "adsorbate Cl (which had bonds to 1 Hf) to surface Hf (which had bonds to 6 O)": {"ang": [2.73, 2.77, 2.91, 3.04], "bond_index_ICOBI": [0.38, 0.34, 0.28, 0.2]}}, "height_of_its_lowest_Cl_over_the_outermost_O_ang": 1.09, "its_most_changed_bonds_free_and_adsorbed_ang": {"Hf–Cl": [[2.3, 2.752], [2.3, 2.537], [2.3, 2.528], [2.3, 2.334]]}, "largest_move_in_the_slab_but_for_H_ang": {"Hf": 0.28}, "shortest_distance_to_its_periodic_images_ang": 7.39}, "parts_of_the_energy_eV": {"straining_the_slab": 2.48, "straining_the_adsorbate": 3.01, "joining_the_two_in_those_shapes": -8.97}, "rVV10's_term_within_the_whole_eV": -0.7, "bader_charges_e": {"net_on_the_adsorbate's_atoms": -0.2, "at_its_closest_bonds_before_and_after": {"surface O (which had bonds to 2 Hf)": [-1.25, -1.32], "adsorbate Hf (which had bonds to 4 Cl)": [2.39, 2.55], "surface O (which had bonds to 3 Hf)": [-1.35, -1.36], "adsorbate Cl (which had bonds to 1 Hf)": [-0.6, -0.69]}}, "dipole_of_the_free_adsorbate_debye": 0.01, "shift_of_the_vacuum_level_on_adsorption_eV": 0.83, "vibrations": {"about": "Harmonic and unscaled. The slab is fixed but for atoms bonded to the adsorbate (unless 6.5 or more times as heavy as their partner), so some modes are partly the slab's. The zero-point change is with all of it fixed. The adsorbed list has only modes with over 12% of their kinetic energy on the adsorbate, so it may lack the Hf–O stretching against the surface, in which mostly the slab's lighter atom moves. Modes against the surface are rough, and those under 100 cm⁻¹ aren't listed.", "free_per_cm": [398, 396, 396, 383, 103, 103, 103, 103, 103], "adsorbed_per_cm": [372, 272, 238, 218, 207, 201, 198, 182, 171, 167, 163, 160, 151, 145, 143, 132, 109], "change_of_zero_point_energy_on_adsorption_eV": 0.03}, "other_relaxed_structures": [{"binding": "Its Hf is bonded to 2 O of the surface; 3 of its Cl are each bonded to 1 Hf of the surface.", "closest_bonds": ["adsorbate Hf (which had bonds to 4 Cl) to surface O (which had bonds to 2 Hf), 1.94 Å", "adsorbate Cl (which had bonds to 1 Hf) to surface Hf (which had bonds to 6 O), 2.62 Å"], "energy_from_the_same_zero_eV": -3.44}, {"binding": "Its Hf is bonded to 1 O of the surface; 3 of its Cl are each bonded to 1 Hf of the surface.", "closest_bonds": ["adsorbate Hf (which had bonds to 4 Cl) to surface O (which had bonds to 2 Hf), 1.91 Å", "adsorbate Cl (which had bonds to 1 Hf) to surface Hf (which had bonds to 6 O), 2.74 Å"], "energy_from_the_same_zero_eV": -3.42}], "structure": {"about": "In Å, from the slab's nearest atom, with z along the outward normal.", "cell_ang": [[11.87, 0.0, 0.0], [-4.945, 11.033, 0.0], [0.0, 0.0, 30.0]], "adsorbate": ["Hf 1.56 -0.06 1.24", "Cl 0.80 -0.43 3.42", "Cl 1.58 -2.80 1.06", "Cl 1.25 2.45 1.22", "Cl 3.97 0.62 1.60"], "nearest_atoms_of_the_slab": ["O 0.00 0.00 0.00", "O 2.60 -0.71 -0.46", "Hf 1.51 3.11 -1.42", "Hf 4.01 0.75 -1.16", "Hf 0.88 -4.19 -1.40", "O 2.84 -4.73 -0.75", "O -0.47 2.49 -1.23", "O 3.52 2.75 -0.78", "Hf 3.94 -2.85 -0.86", "Hf 0.94 -0.85 -1.74", "O -0.33 -2.39 -1.42", "O 2.10 -2.61 -2.19", "O 5.14 -1.09 -1.00", "O 0.38 4.86 -1.13", "O 1.91 1.14 -2.02", "O 6.02 1.24 -1.25", "O -1.02 -4.70 -0.92"]}}, "orbital_levels_from_the_vacuum_eV": {"about": "A thin slab's edges differ from a thick crystal's, and may be those of either face. An empty level within 1.2 eV of the vacuum is left out.", "r²SCAN+rVV10": {"clean_slab_over_the_whole_zone": {"highest_filled": -6.84, "lowest_empty": -2.36}, "free_adsorbate": {"highest_filled": -8.66, "lowest_empty": -2.77}, "clean_slab_on_the_mesh": {"highest_filled": -6.86, "lowest_empty": -2.3}, "with_the_adsorbate_on_the_mesh": {"highest_filled": -7.69, "lowest_empty": -3.37, "shares_of_those_on_the_adsorbate": [0.0, 0.49]}}, "HSE06": {"clean_slab_over_the_whole_zone": {"highest_filled": -7.52, "lowest_empty": -1.91}, "free_adsorbate": {"highest_filled": -9.29, "lowest_empty": -2.47}, "with_the_adsorbate_on_the_mesh": {"highest_filled": -8.39, "lowest_empty": -3.0, "shares_of_those_on_the_adsorbate": [0.0, 0.52]}}}, "notes_on_the_results": {"doubts": ["It counts as whole, but has 1 Hf–Cl bond stretched by over 18%, and so has gone part of the way to a reaction."]}, "runs_below": "They are those on the slab with its adsorbate, and any that ran out of memory. The references' had like inputs, and are left out with their warnings. The first steps were stopped after six on purpose, which the DFT code can call a failure.", "run_times": ["relaxations with a learned potential, and not DFT, 2 runs (113 atoms): 2 to 18 s each on one shared H100.", "anneals by molecular dynamics, and relaxations with a learned potential, and not DFT (113 atoms): 30 s on one shared H100.", "search for poses with the learned potential PET-MAD-S 1.6.0 and D3 (113 atoms): 886 s on 16 vCPUs (AMD EPYC).", "r²SCAN+rVV10 first steps from several poses in the DFT code, 3 runs (113 atoms): 150 to 306 s each on 8 vCPUs (AMD EPYC).", "r²SCAN+rVV10 relaxation, 3 runs (113 atoms): 32 to 105 s each on 8 vCPUs (AMD EPYC).", "r²SCAN+rVV10 forces at displaced structures, for vibrations, in the DFT code (113 atoms): 2,071 s on 8 vCPUs (AMD EPYC).", "r²SCAN+rVV10 single point, 3 runs (113 atoms): 190 to 285 s each on 8 vCPUs (AMD EPYC).", "rev-vdW-DF2 and RPBE single points (113 atoms): 39 s on 8 vCPUs (AMD EPYC).", "HSE06 single point (113 atoms): 18 s on one H100.", "ωB97M-V single point (113 atoms): 44 s on one H200."]}